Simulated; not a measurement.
{"formula": "CsCdAlSb2", "space_group": "Cmme", "property": "Bader charges", "method": {"name": "r²SCAN+rVV10, with Bader's analysis of the density", "program": "our DFT code", "known_error": "In our tests on over 100 crystals, our DFT code's and VASP's mean charges of an element differed by 0.01 e in the median, and by about 0.3 e at most, in perchlorates, where our DFT code's match a calculation with all the electrons."}, "notes": ["A Bader charge is not an oxidation state: in a salt it's usually smaller, and in an alloy it also counts how the atoms share the space.", "Our own script averages the atoms' charges, and gives any maximum of the density on a bond between two like atoms of a non-metal or metalloid to those atoms.", "The values leave out spin–orbit coupling.", "The remaining notes are on the crystal's structure and ground state.", "Without spin–orbit coupling, a narrow gap in r²SCAN+rVV10 of a compound of Sb, Te, Hg or Tl can be too wide as well as too narrow."], "values": {"mean_charges_e": {"Cs": 0.77, "Cd": 0.2, "Al": 1.68, "Sb": -1.32}, "mean_basin_volumes_Å3": {"Cs": 41.2, "Cd": 28.0, "Al": 10.9, "Sb": 48.7}}, "structure": {"cell": {"a": 6.469, "b": 15.778, "c": 6.95}, "sites": [["Cs", "4g", 0, 0.25, 0.2304], ["Cd", "4c", 0, 0, 0], ["Al", "4b", 0.25, 0, 0.5], ["Sb", "8m", 0, 0.1077, 0.701]], "relaxed_in": "r²SCAN+rVV10", "starting_structure": "a calculated one from the Alexandria database"}, "ground_state": {"method": "r²SCAN+rVV10", "program": "our DFT code", "energy_above_hull_meV_per_atom": 60, "magnetic_order": "none"}, "run_times": {"this_property": ["Our DFT code, r²SCAN+rVV10 single point with Bader charges (10 atoms, 120 k-points): 48 s on 4 vCPUs (Intel Xeon)."]}}